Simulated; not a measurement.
{"formula": "ZnFe2O4", "space_group": "Fd-3m", "property": "refractive index and optical absorption", "method": {"name": "r²SCAN+U by independent particles, moved to HSE06's gap, without excitons, local fields, phonons or spin–orbit coupling", "program": "dft", "known_error": "We have no test on magnets, and in our tests on 54 other crystals with direct gaps over 1.2 eV, it missed the refractive index measured below the gap by 3% on average."}, "notes": ["In a magnet one shift for all transitions is crude, and those within an ion's own shell, which colour many such crystals, are missing. Its magnetic order, with its orbitals, has less symmetry than the given structure, and so adds to any difference between polarisations. Domains, or warmth, would average that part out.", "The onsets share the error of HSE06's gap. In our tests on 44 magnetic insulators of 3d metals, HSE06 missed the measured gap, mostly an edge of absorption, by 0.7 eV on average, and was usually too wide.", "The remaining notes are on the crystal's structure and ground state.", "In our tests on oxides, the gap in r²SCAN with a U missed measured ones by 0.5 eV on average, and was about as often too wide as too narrow.", "r²SCAN+U can choose the wrong magnetic order, or give one to a crystal that really has none."], "caution": "Some of these results are doubtful; see the notes after them.", "structure": {"origin_choice": 2, "cell": {"a": 8.449}, "sites": [["Zn", "8a", 0.125, 0.125, 0.125], ["Fe", "16d", 0.5, 0.5, 0.5], ["O", "32e", 0.26, 0.26, 0.26]], "relaxed_in": "r²SCAN+U (U = 2.5 eV on Fe)", "starting_structure": "a measured one from the Crystallography Open Database"}, "values": {"refractive_index_at_long_wavelengths": 2.15, "electronic_permittivity": 4.64, "refractive_index_at_589_nm": 2.25, "abbe_number": 14, "onset_of_direct_absorption_at_1_per_μm_eV": 3.08, "onset_above_band_gap_eV": 0.24, "onset_of_direct_absorption_at_10_per_μm_eV": 3.57, "direct_absorption_at_589_nm_per_μm": 0, "efficiency_of_an_ideal_solar_cell_0.5_μm_thick_by_direct_absorption_percent": 3.3}, "measured": ["The measured optical gap is 1.9 eV, taking the transition as indirect, at an unstated temperature, from a Tauc plot of absorption, on a nanostructured film, taken here to be of the form with space group Fd-3m (Guijarro et al., Sustainable Energy & Fuels, 2017).", "A measured optical gap includes the effect of vibrations, which usually narrow it, by as much as 1 eV in the widest gaps. The exciton's binding lowers it too, and only some calculations include that. It can lie above a calculated one where the gap is indirect or forbidden, or where it is read from a Tauc plot, which depends on the kind of transition that is assumed.", "Measured: refractive index 2.36 (franklinite, at 671 nm, approximate, Li light, natural mineral).", "Measured: refractive index 2.36 (franklinite, at 589 nm)."], "ground_state": {"method": "r²SCAN+U", "program": "dft", "energy_above_hull_meV_per_atom": 0, "magnetic_order": "antiferromagnetic"}, "notes_on_the_results": {"notes": ["Every transition is moved up by 0.95 eV, which makes the least direct gap 2.86 eV, as in HSE06. That is also its band gap, to within 0.02 eV.", "The transition across r²SCAN+U's least direct gap is forbidden or nearly so: its Kane energy 2|p|²/m is under 0.01 eV. The first transition at that point whose mean Kane energy is 1 eV or more lies 1.30 eV higher.", "Some polarisation reaches 1 per μm at 3.06 eV, and at 3.19 eV all of them do, a spread of 0.13 eV.", "Up to 10 eV, the mean ε₂, smoothed, has a peak of 6.8 at 5.8 eV.", "Sunlight (AM1.5G) offers 2.8 mA/cm² above the band gap of 2.84 eV, of which a film 500 nm thick on a mirror, with no reflection at its front, absorbs 1.4. With only the radiative loss of a perfect absorber with that gap, a film's efficiency would be 3.3%.", "The order of its spins splits polarisations that the given structure makes alike, so the spread of the onsets is unsure, and the birefringence may owe something to that order."]}, "run_times": {"this_property": ["HSE06 single point with band energies (28 atoms, 32 k-points, bands at 2 k-points, spin-polarised): 9.6 min on 16 vCPUs (Intel Xeon).", "r²SCAN+U single point with independent-particle optics, 2 runs (28 atoms, 216 k-points, spin-polarised): 1.7 min (1 k-point for the optics, 78 empty bands) and 40 min (112 empty bands) on 16 vCPUs (Intel Xeon).", "Together these used 14 vCPU-hours."]}}